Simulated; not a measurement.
{"material": "ZrO2 with Lu on 6.25% of the cation sites and compensating vacancies on 1.56% of the O sites, as a (111) film at +2% biaxial strain", "series": ["ZrO2 with 2 X on cation sites and 1 anion vacancy, in a cell of 32 formula units, as a (111) film at +2% strain: the element X changes", "Fluorite oxides with 2 Lu on cation sites and 1 anion vacancy, in a cell of 32 formula units, as a (111) film at +2% strain: the host changes", "ZrO2 with 2 Lu on cation sites and 1 anion vacancy, in a cell of 32 formula units, as a (111) film: the strain changes"], "method": "Plane-wave PAW DFT in our DFT code, with static nuclei, in a neutral periodic cell of 32 formula units, Zr30Lu2O63. Structures were searched with the learned potential PET-MAD, which also proposed the steps, and relaxed on r²SCAN+rVV10's forces at the k-point (¼, ¼, ¼). Values in r²SCAN, PBEsol and LDA are each relaxed again in that functional, on its own lattice, and HSE06's are single points on the r²SCAN+rVV10 structures. Energies, gaps and charges are taken on four k-points that include Γ, after a search for lower electronic states, which also tries spin in the main method, and in the others if the gap is narrow. A gap is between the last filled and the first empty level there, a defect's included. The smooth cutoff is centred at 570 eV, or 510 eV in HSE06. The film is a bulk cell with no surfaces, whose plane is held at this strain from the same composition's stress-free polar phase (positive is tensile). It can stretch and shear out of that plane. The polar phase's long axis is a, its polar and spacer layers alternate along b, and its polar axis is c. Space groups are those of the pure oxides. The starting state was tested for a plateau by relaxing its atoms further, towards 0.001 eV/Å, and then its cell if they moved, and any fall of over 0.5 meV per formula unit was kept. The reversed states and any minimum on a route weren't tested so. The cations are in one fixed quasi-random arrangement. Coordinations are Hoppe's effective ones, with their weighted bond lengths. The dopants' and vacancies' sites aren't searched again in the reversed state, so it can differ in energy. Uniform reversal is a climbing elastic band on which the rows of anions along c are held in step, as is the ions' net shift along a and b. The atoms are otherwise free. A barrier is its top over the starting state. That top wasn't tested for a second unstable direction, so a lower way may lie beside it. The polarisation is half the charge that a reversal moves along c, by Berry phases. Those phases, and the images' and the reversed state's energies, are at (¼, ¼, ¼). The steepest slope is the field along c at which the band's own path would run downhill throughout. Nothing is relaxed in a field, so it only estimates the intrinsic coercive field. Real films switch by nuclei and moving walls, at lower fields. The free path holds no atoms, and its barrier depends on the cell's size. It was searched with PET-MAD, on which its way between the saddles rests. The other methods have only the saddle that is highest in the main one.", "known_errors": ["The checks against measurements give mean differences, for r²SCAN+rVV10 unless another method is named. Our marks were set beforehand. A value's is in brackets, and changes between compositions or stresses have to be within 50% of their size, with 80% going the right way.", "The polarisation by the tetragonal route, against spontaneous ones inferred from Y-doped HfO2 films: 12% off on 3 values (mark 20%). This met our marks.", "That polarisation, against √3 times the remanent one of (111) HfO2 films with Ce, Y or Zr: 2.1 times as large on 5 values (mark 20%); the changes are 46% off; 2 of 2 go the right way. This missed our marks. A remanent value counts only the part of a film that is polar and switches.", "The steepest slope of a uniform reversal's energy against its polarisation, on the route where it's least, against the coercive fields along c of (111) HfO2 films with Ce, Y or Zr: 7.7 times as large on 5 values (mark 50%). This missed our marks. Films switch by nuclei and moving walls.", "Barriers have no measured values. Other dopants weren't checked, nor the effects of vacancies or strain.", "VASP's r²SCAN+rVV10 differs by 4% on 22 barriers (of 74 meV per formula unit on average).", "In undoped crystals, on 24 barriers (of 106 meV per formula unit on average), the differences from the RPA are 5% for r²SCAN+rVV10, 7% for r²SCAN, 5% for PBEsol, 9% for LDA and 12% for HSE06.", "The free path is searched twice, the second time harder, and the lower sound one is kept. ", "Our DFT code warns that the Berry phases' mesh is coarse, but 2×2×4 k-points changed 15 polarisations by 0.3% at most.", "Another quasi-random arrangement of the dopants changed 48 uniform barriers by 11% on average, and 37 meV per formula unit at most."], "starting_state": {"r²SCAN+rVV10": {"a_b_c_A": [5.314, 5.112, 5.14], "angles_deg": [91.4, 91.5, 91.4], "volume_per_cation_site_A3": 34.87, "by_element": {"Lu": {"coordination": 6.3, "bond_A": 2.232, "bader_charge_e": 2.21}, "Zr": {"coordination": 6.5, "bond_A": 2.151, "bader_charge_e": 2.69}, "O": {"coordination": 3.3, "bond_A": 2.155, "bader_charge_e": -1.35}}, "mean_anion_shifts_from_fluorite_A": {"tetragonal_along_a": 0.352, "polar_along_c": 0.241, "antipolar_along_c": 0.237}, "mean_stress_in_the_plane_GPa": 5.9}, "gap_eV": {"r²SCAN+rVV10": 3.81, "HSE06": 4.94}}, "uniform_reversal": {"by the tetragonal structure": {"motion": "The threefold oxygens go back through their fluorite sites, and the same layers end polar.", "barrier_meV_per_formula_unit": {"r²SCAN+rVV10": 21.2, "r²SCAN": 20.4, "PBEsol": 21.7, "HSE06": 21.9}, "polarisation_uC_per_cm2": {"r²SCAN+rVV10": 42.8, "r²SCAN": 40.6, "PBEsol": 43.8, "LDA": 45.9}, "steepest_slope_as_a_field_there_and_back_MV_per_cm": {"r²SCAN+rVV10": [5.5, 4.8], "r²SCAN": [5.8, 4.6], "PBEsol": [6.1, 4.9], "LDA": [6.1, 5.8]}, "reversed_state's_energy_meV_per_formula_unit": {"r²SCAN+rVV10": 7.6, "PBEsol": 7.4, "LDA": 7.2}, "r²SCAN+rVV10": {"tetragonal_minimum": "a distorted one, in which only 61% of the Hf and Zr that could have eight bonds keep them", "polarisation_normal_to_the_film_uC_per_cm2": 24.3, "anions'_mean_travel_against_the_cations_A": 0.482, "effective_charge_of_an_anion_over_that_travel_e": -1.96, "images": {"charge_switched_uC_per_cm2": [0.0, 6.0, 12.6, 19.8, 27.7, 34.9, 39.3, 44.7, 54.7, 64.9, 72.1, 79.1, 85.6], "energy_meV_per_formula_unit": [0.0, 3.6, 10.3, 13.2, 9.9, 3.9, 0.7, 5.6, 15.9, 21.1, 18.4, 11.5, 7.6], "largest_force_left_eV_per_A": 0.05}}, "top": {"r²SCAN+rVV10": {"a_b_c_A": [5.289, 5.131, 5.12], "angles_deg": [91.5, 92.0, 91.5], "volume_per_cation_site_A3": 34.69, "by_element": {"Lu": {"coordination": 6.6, "bond_A": 2.235, "bader_charge_e": 2.22}, "Zr": {"coordination": 6.2, "bond_A": 2.139, "bader_charge_e": 2.69}, "O": {"coordination": 3.2, "bond_A": 2.146, "bader_charge_e": -1.35}}, "mean_anion_shifts_from_fluorite_A": {"tetragonal_along_a": 0.313, "polar_along_c": -0.119, "antipolar_along_c": -0.111}, "mean_stress_in_the_plane_GPa": 4.1}, "gap_eV": {"r²SCAN+rVV10": 4.1, "HSE06": 5.23}}}, "with the layers changing roles": {"motion": "The spacer layers turn polar as the polar ones turn into spacers. Halfway is the Pbcn structure, or the tetragonal one where the antipolar shift vanishes.", "barrier_meV_per_formula_unit": {"r²SCAN+rVV10": 17.5, "r²SCAN": 15.5, "PBEsol": 17.0, "HSE06": 15.6}, "polarisation_uC_per_cm2": {"r²SCAN+rVV10": 41.7, "r²SCAN": 39.2, "PBEsol": 42.4, "LDA": 44.6}, "steepest_slope_as_a_field_there_and_back_MV_per_cm": {"r²SCAN+rVV10": [5.1, 4.0], "r²SCAN": [4.5, 3.8], "PBEsol": [5.1, 3.8], "LDA": [5.1, 4.5]}, "reversed_state's_energy_meV_per_formula_unit": {"r²SCAN+rVV10": 7.2, "r²SCAN": 5.8, "PBEsol": 7.4, "LDA": 9.3}, "antipolar_shift_near_halfway_A": {"r²SCAN+rVV10": 0.04, "r²SCAN": 0.04, "PBEsol": 0.04, "LDA": 0.02}, "r²SCAN+rVV10": {"polarisation_normal_to_the_film_uC_per_cm2": 23.7, "anions'_mean_travel_against_the_cations_A": 0.47, "effective_charge_of_an_anion_over_that_travel_e": -1.96, "images": {"charge_switched_uC_per_cm2": [0.0, 6.7, 12.6, 18.0, 22.6, 27.7, 31.9, 37.8, 47.6, 56.1, 65.4, 75.1, 83.3], "energy_meV_per_formula_unit": [0.0, 4.0, 10.4, 14.4, 15.3, 14.0, 11.5, 7.9, 7.6, 13.5, 17.5, 12.5, 7.2], "largest_force_left_eV_per_A": 0.04}}, "top": {"r²SCAN+rVV10": {"a_b_c_A": [5.282, 5.14, 5.116], "angles_deg": [91.4, 92.1, 91.5], "volume_per_cation_site_A3": 34.67, "by_element": {"Lu": {"coordination": 6.3, "bond_A": 2.227, "bader_charge_e": 2.22}, "Zr": {"coordination": 6.2, "bond_A": 2.138, "bader_charge_e": 2.69}, "O": {"coordination": 3.2, "bond_A": 2.144, "bader_charge_e": -1.35}}, "mean_anion_shifts_from_fluorite_A": {"tetragonal_along_a": 0.316, "polar_along_c": -0.121, "antipolar_along_c": 0.126}, "mean_stress_in_the_plane_GPa": 3.4}, "gap_eV": {"r²SCAN+rVV10": 4.06, "HSE06": 5.19}}}, "across the cation planes": {"motion": "The threefold oxygens go on through a plane of cations, by the Pbcm structure. That moves charge the opposite way to the other two routes.", "barrier_meV_per_formula_unit": {"r²SCAN+rVV10": 153.0, "r²SCAN": 161.5, "PBEsol": 152.1, "LDA": 154.7, "HSE06": 182.5}, "polarisation_uC_per_cm2": {"r²SCAN+rVV10": 70.2, "r²SCAN": 71.8, "PBEsol": 69.9, "LDA": 69.8}, "steepest_slope_as_a_field_there_and_back_MV_per_cm": {"r²SCAN+rVV10": [15.3, 15.5], "r²SCAN": [17.2, 16.1], "PBEsol": [17.4, 16.4], "LDA": [18.2, 17.1]}, "reversed_state's_energy_meV_per_formula_unit": {"r²SCAN+rVV10": -3.2, "r²SCAN": -3.2, "PBEsol": -3.5, "LDA": -3.5}, "r²SCAN+rVV10": {"polarisation_normal_to_the_film_uC_per_cm2": 39.9, "anions'_mean_travel_against_the_cations_A": 0.773, "effective_charge_of_an_anion_over_that_travel_e": -2.01, "images": {"charge_switched_uC_per_cm2": [0.0, 8.7, 20.0, 34.5, 51.4, 70.2, 87.6, 104.4, 119.6, 131.8, 140.5], "energy_meV_per_formula_unit": [0.0, 35.2, 81.8, 131.0, 152.5, 134.5, 88.7, 37.7, 5.5, -3.2], "largest_force_left_eV_per_A": 0.04}}, "top": {"r²SCAN+rVV10": {"a_b_c_A": [5.358, 5.051, 5.082], "angles_deg": [92.8, 91.6, 91.6], "volume_per_cation_site_A3": 34.31, "by_element": {"Lu": {"coordination": 5.7, "bond_A": 2.215, "bader_charge_e": 2.21}, "Zr": {"coordination": 5.9, "bond_A": 2.133, "bader_charge_e": 2.67}, "O": {"coordination": 3.0, "bond_A": 2.125, "bader_charge_e": -1.34}}, "mean_anion_shifts_from_fluorite_A": {"tetragonal_along_a": 0.352, "polar_along_c": 0.62, "antipolar_along_c": 0.618}, "mean_stress_in_the_plane_GPa": 7.2}, "gap_eV": {"r²SCAN+rVV10": 3.49, "HSE06": 4.58}}}}, "easiest_uniform_route": {"r²SCAN+rVV10": "with the layers changing roles", "r²SCAN": "with the layers changing roles", "PBEsol": "with the layers changing roles", "HSE06": "with the layers changing roles"}, "lowest_free_path_found": {"search": "PET-MAD relaxed 14 paths, towards 3 reversed states. The one that was kept, by its r²SCAN+rVV10 top, began as the route with the layers changing roles, taken as a moving front. It has 2 high summits in PET-MAD, of which r²SCAN+rVV10 refined 1.", "barrier_meV_per_formula_unit": {"r²SCAN+rVV10": 12.6, "r²SCAN": 11.0, "PBEsol": 11.6, "LDA": 11.9, "HSE06": 9.7}, "r²SCAN+rVV10": {"barrier_eV_per_cell": 0.4, "barrier_over_the_lowest_uniform_one": 0.72, "rows_of_oxygen_at_the_top": {"under a fifth of the way": 0, "on their way": 8, "over four fifths of the way": 8}}, "top": {"r²SCAN+rVV10": {"a_b_c_A": [5.275, 5.141, 5.116], "angles_deg": [91.4, 92.2, 91.5], "volume_per_cation_site_A3": 34.63, "by_element": {"Lu": {"coordination": 6.4, "bond_A": 2.231, "bader_charge_e": 2.22}, "Zr": {"coordination": 6.3, "bond_A": 2.138, "bader_charge_e": 2.69}, "O": {"coordination": 3.2, "bond_A": 2.145, "bader_charge_e": -1.35}}, "mean_anion_shifts_from_fluorite_A": {"tetragonal_along_a": 0.319, "polar_along_c": -0.126, "antipolar_along_c": 0.135}, "mean_stress_in_the_plane_GPa": 2.9}, "gap_eV": {"r²SCAN+rVV10": 4.11, "HSE06": 5.24}}}, "changes": {"from": "ZrO2 with Lu on 6.25% of the cation sites and compensating vacancies on 1.56% of the O sites, as a (111) film at 0% biaxial strain", "the barrier to uniform reversal by the tetragonal structure, in meV per formula unit": {"r²SCAN+rVV10": -9.9, "r²SCAN": -10.7, "PBEsol": -9.5, "HSE06": -9.4, "methods_agree_on_the_sign": "yes"}, "the barrier to uniform reversal with the layers changing roles, in meV per formula unit": {"r²SCAN+rVV10": -16.7, "r²SCAN": -18.0, "PBEsol": -17.1, "HSE06": -17.7, "methods_agree_on_the_sign": "yes"}, "the barrier to uniform reversal across the cation planes, in meV per formula unit": {"r²SCAN+rVV10": 14.5, "r²SCAN": 12.2, "PBEsol": 10.9, "LDA": 13.4, "HSE06": 14.1, "methods_agree_on_the_sign": "yes"}, "the barrier on the lowest free path found, in meV per formula unit": {"r²SCAN+rVV10": -15.4, "r²SCAN": -17.2, "PBEsol": -16.3, "LDA": -11.7, "HSE06": -18.5, "methods_agree_on_the_sign": "yes", "note": "The two paths lead to different reversed states, by different routes, which the methods can rank differently."}, "the polarisation that reverses by the tetragonal structure, in μC/cm²": {"r²SCAN+rVV10": -6.0, "r²SCAN": -6.5, "PBEsol": -5.8, "LDA": -5.3, "methods_agree_on_the_sign": "yes"}, "the polarisation that reverses across the cation planes, in μC/cm²": {"r²SCAN+rVV10": 3.9, "r²SCAN": 4.3, "PBEsol": 3.8, "LDA": 3.4, "methods_agree_on_the_sign": "yes"}}, "r²SCAN+rVV10_structure_at_the_top_with_the_layers_changing_roles": {"cell_A": [[10.562, -0.068, -0.187], [-0.198, 10.277, -0.187], [-0.198, -0.068, 10.229]], "fractional_positions": {"Lu": "0.0053 0.9944 0.0279; 0.2350 0.5004 0.2799", "Zr": "0.0110 0.9969 0.5253; 0.9926 0.2535 0.2768; 0.9920 0.2573 0.7763; 0.0098 0.4999 0.0232; 0.0127 0.4932 0.5247; 0.9910 0.7549 0.2772; 0.9915 0.7526 0.7747; 0.2388 0.9906 0.2797; 0.2407 0.9851 0.7736; 0.2373 0.2292 0.0032; 0.2581 0.2478 0.5201; 0.2403 0.4932 0.7768; 0.2553 0.7534 0.0269; 0.2600 0.7480 0.5214; 0.5043 0.0117 0.0261; 0.5138 0.0001 0.5302; 0.5015 0.2481 0.2806; 0.4904 0.2613 0.7826; 0.5121 0.5176 0.0132; 0.5109 0.4989 0.5218; 0.4923 0.7602 0.2796; 0.4893 0.7623 0.7783; 0.7411 0.9930 0.2720; 0.7449 0.9853 0.7739; 0.7602 0.2430 0.0144; 0.7596 0.2457 0.5195; 0.7347 0.4939 0.2696; 0.7432 0.4884 0.7702; 0.7607 0.7490 0.0131; 0.7590 0.7455 0.5167", "O": "0.1641 0.1068 0.1328; 0.0878 0.1094 0.3770; 0.1746 0.1045 0.6237; 0.1009 0.1200 0.8803; 0.1061 0.3612 0.1435; 0.1414 0.3625 0.4048; 0.1021 0.3653 0.6503; 0.1399 0.3683 0.8961; 0.1652 0.6054 0.1135; 0.0876 0.6128 0.3787; 0.1733 0.6058 0.6247; 0.0860 0.6053 0.8681; 0.1060 0.8567 0.1533; 0.1450 0.8678 0.4040; 0.1008 0.8663 0.6499; 0.1433 0.8625 0.8966; 0.4061 0.1659 0.1178; 0.3414 0.1416 0.3741; 0.4251 0.1434 0.6256; 0.3446 0.1329 0.8710; 0.3964 0.3863 0.3807; 0.3526 0.3822 0.6501; 0.3854 0.3811 0.9157; 0.4109 0.6371 0.1279; 0.3423 0.6527 0.3759; 0.4232 0.6412 0.6232; 0.3439 0.6387 0.8771; 0.3508 0.8893 0.1491; 0.3965 0.8906 0.3996; 0.3544 0.8807 0.6514; 0.3916 0.8860 0.9012; 0.6539 0.1274 0.1373; 0.5935 0.1104 0.3833; 0.6764 0.1030 0.6253; 0.5944 0.1215 0.8820; 0.5685 0.3900 0.1545; 0.6480 0.3648 0.3961; 0.5997 0.3633 0.6463; 0.6411 0.3745 0.8991; 0.6652 0.6198 0.1243; 0.5876 0.6135 0.3766; 0.6739 0.6000 0.6182; 0.5965 0.6217 0.8704; 0.5924 0.8831 0.1513; 0.6470 0.8667 0.3975; 0.6026 0.8637 0.6497; 0.6402 0.8746 0.9027; 0.9040 0.1445 0.1277; 0.8403 0.1376 0.3760; 0.9229 0.1406 0.6229; 0.8448 0.1326 0.8739; 0.8406 0.3855 0.1439; 0.8947 0.3825 0.3960; 0.8542 0.3789 0.6485; 0.8911 0.3768 0.8979; 0.9173 0.6420 0.1202; 0.8353 0.6395 0.3678; 0.9201 0.6394 0.6182; 0.8420 0.6313 0.8738; 0.8469 0.8799 0.1490; 0.8948 0.8822 0.3977; 0.8525 0.8795 0.6460; 0.8870 0.8732 0.8927"}}, "run_times": ["tighter r²SCAN+rVV10 relaxations of the phases in our DFT code, 6 runs (95 atoms): 46 to 254 s each on 8 vCPUs (AMD EPYC 9755, Intel Xeon).", "one route's r²SCAN+rVV10 relaxations and elastic bands in our DFT code, with starts and steps from PET-MAD, 4 runs (95 atoms): 542 to 1,071 s each on 8 vCPUs (AMD EPYC 9755).", "a search for paths with PET-MAD, and its r²SCAN+rVV10 saddles in our DFT code, 2 runs (95 atoms): 1,049 to 1,140 s each on 16 vCPUs (AMD EPYC 9755, Intel Xeon 6975P-C).", "r²SCAN+rVV10 single points in our DFT code, with a search for lower electronic states and Bader charges (95 atoms): 1,974 s on 8 vCPUs (AMD EPYC 9755).", "the phases, bands and saddle relaxed again in r²SCAN, in our DFT code, with steps from PET-MAD (95 atoms): 1,929 s on 8 vCPUs (AMD EPYC 9755).", "tighter r²SCAN relaxations of the phases in our DFT code (95 atoms): 503 s on 8 vCPUs (AMD EPYC 9755).", "r²SCAN single points in our DFT code, with a search for lower electronic states (95 atoms): 724 s on 8 vCPUs (AMD EPYC 9755).", "the phases, bands and saddle relaxed again in PBEsol, in our DFT code, with steps from PET-MAD (95 atoms): 1,465 s on 8 vCPUs (AMD EPYC 9755).", "tighter PBEsol relaxations of the phases in our DFT code (95 atoms): 227 s on 8 vCPUs (AMD EPYC 9755).", "PBEsol single points in our DFT code, with a search for lower electronic states (95 atoms): 196 s on 8 vCPUs (AMD EPYC 9755).", "the phases, bands and saddle relaxed again in LDA, in our DFT code, with steps from PET-MAD (95 atoms): 1,714 s on 8 vCPUs (AMD EPYC 9755).", "tighter LDA relaxations of the phases in our DFT code (95 atoms): 222 s on 8 vCPUs (AMD EPYC 9755).", "LDA single points in our DFT code, with a search for lower electronic states (95 atoms): 164 s on 8 vCPUs (AMD EPYC 9755).", "HSE06 single points in our DFT code, with a search for lower electronic states (95 atoms): 68 s on one H100.", "r²SCAN+rVV10 single points in our DFT code, with a search for lower electronic states and Berry phases (95 atoms): 2,181 s on 8 vCPUs (AMD EPYC 9755).", "r²SCAN single points in our DFT code, with a search for lower electronic states and Berry phases (95 atoms): 1,738 s on 8 vCPUs (AMD EPYC 9755).", "PBEsol single points in our DFT code, with a search for lower electronic states and Berry phases (95 atoms): 555 s on 8 vCPUs (AMD EPYC 9755).", "LDA single points in our DFT code, with a search for lower electronic states and Berry phases (95 atoms): 498 s on 8 vCPUs (AMD EPYC 9755)."]}